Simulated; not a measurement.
{"formula": "SrCoTeO5", "space_group": "C2/c", "property": "magnetic ordering temperature, exchange couplings and magnons", "method": {"name": "r²SCAN+U (U = 2.3 eV on Co) fit to collinear orders' energies, with a classical Monte Carlo", "program": "The DFT code and UppASD 6.0.2", "known_error": "On oxides and fluorides with a U it was mostly too low, and came within a quarter of the measured ordering temperature for 7 of 9 in our first test but only 1 of 11 in a second, where it gave 0.1 to 2 times the measured one, and it was far too high for a ferromagnetic iodide."}, "notes": ["The couplings are from the energies of collinear orders, with the relaxed crystal held. 19 runs were made, in cells of up to 32 atoms. The k-meshes have 24 to 45 points.", "The magnons are from linear spin-wave theory without anisotropy.", "The Curie–Weiss temperature is much rougher than an ordering temperature, and can have the wrong sign where couplings compete.", "A coupling's neighbours are the number of such pairs that an atom of its first site has, on average.", "With the same couplings, quantum spins S would have mean-field and Curie–Weiss temperatures (S + 1)/S times as large as these classical ones.", "With a U the couplings and magnons may still be too strong. Classical spins order too low, which can hide that in the temperature.", "The values leave out spin–orbit coupling.", "The remaining notes are on the crystal's structure and ground state.", "In our tests on oxides, the gap in r²SCAN with a U missed measured ones by 0.5 eV on average, and was about as often too wide as too narrow.", "r²SCAN+U can choose the wrong magnetic order, or give one to a crystal that really has none."], "caution": "Some of these results are doubtful; see the notes after them.", "values": {"neel_temperature_K": 20, "mean_field_temperature_K": 28, "curie_weiss_temperature_K": -28, "model_keeps_the_order": true, "magnon_bandwidth_meV": 4.8, "fastest_magnon_speed_km_per_s": 2.9, "slowest_magnon_speed_km_per_s": 1.2, "mean_spins_with_what_they_induce_μB": {"Co": 3.0}, "chief_couplings": [{"pair": "Co–Co", "distance_Å": 4.09, "neighbours": 2, "spins": "opposed", "J_meV": -0.91}, {"pair": "Co–Co", "distance_Å": 5.81, "neighbours": 4, "spins": "opposed", "J_meV": -1.33}]}, "structure": {"cell": {"a": 6.758, "b": 9.449, "c": 7.413, "beta": 112.81}, "sites": [["Sr", "4e", 0, 0.3336, 0.25], ["Co", "4e", 0, 0.6893, 0.25], ["Te", "4a", 0, 0, 0], ["O", "4e", 0, 0.0661, 0.25], ["O", "8f", 0.0944, 0.1889, 0.5863], ["O", "8f", 0.2056, 0.4471, 0.9244]], "relaxed_in": "r²SCAN+U (U = 2.3 eV on Co)", "starting_structure": "a calculated one from the Alexandria database"}, "ground_state": {"method": "r²SCAN+U", "program": "dft", "energy_above_hull_meV_per_atom": 2, "magnetic_order": "antiferromagnetic"}, "notes_on_the_results": {"notes": ["They are fitted to E = −Σ J e·e over pairs of unit vectors, so a positive J favours parallel spins. There are 7 couplings, out to 7.4 Å, which take in those of longer bonds. Of the couplings, 5 are too small to tell from none, and taken as none. The fit has no separate term for one bond within that reach. The fit misses the energies by 0.27 meV per spin, where those energies span 7.6 meV per spin. So large a misfit could hide weak couplings that matter, so the results are rough.", "All of one atom's couplings add up to: Co +7.13 meV. In such a sum each counts as positive where it favours this order. In the model, parallel spins lie 7.1 meV per spin above this order, with the structure held.", "In the model this order is stable against every small turn, so no spiral, canting or other order lies lower."]}, "run_times": {"this_property": ["r²SCAN+U single point, 17 runs (32 atoms, 24 k-points, spin-polarised): 13 to 34 s each on 16 vCPUs (AMD EPYC), summing to 5.7 min.", "r²SCAN+U single point, 2 runs (16 atoms, 45 k-points, spin-polarised): 23 to 38 s each on 4 vCPUs (AMD EPYC).", "UppASD, classical Heisenberg Monte Carlo temperature scan with the model's ground state and spin waves (4 spins and 12 couplings per cell, supercells of some thousands of spins): 21 s on 16 vCPUs (AMD EPYC).", "Together these used 1.7 vCPU-hours."]}}